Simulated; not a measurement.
{"formula": "ZrTeS", "space_group": "C2/m", "property": "one free layer's structure and bands, and the energy to peel it off the crystal", "method": {"name": "r²SCAN+rVV10, with HSE06 for the gap that is marked so", "program": "dft", "known_error": "In our tests its exfoliation energies lay within the wide scatter of measurements for three crystals and 35% under the one measurement for a fourth, the gaps of 11 monolayers were on average a fifth narrower than tunnelling spectra give on a substrate (which itself narrows them), and the ionisation energies of three dichalcogenides were within 0.15 eV of the usual values on a substrate, so that with the narrow gaps their affinities came out 0.4 to 0.6 eV too large, while wide-gap BN's ionisation energy was 1.5 eV too small. Those tests were all without HSE06."}, "notes": ["Here k is in the reciprocal vectors of the layer's cell.", "The layer's other figures leave out spin–orbit coupling.", "The shortest contact between the crystal's layers is Te–S.", "The layer was relaxed with about 14 Å of vacuum between its images, keeping its symmetry, and wasn't tested for distortions or unstable vibrations. Its cell is converged to about 0.3% by its stress, with any steps made between relaxations in fixed cells.", "The space group and the ground state are the bulk crystal's, as are the sizes of the errors in the later notes, though their warnings about the method hold for the layer too."], "caution": "Some of these results are doubtful; see the notes after them.", "values": {"exfoliation_energy_meV_per_Å2": 18.6, "exfoliation_energy_meV_per_atom": 79, "layer_band_gap_eV": 0.12, "layer_gap_is_direct": false, "layer_least_direct_gap_eV": 0.47, "layer_valence_top_at": "Γ", "layer_conduction_bottom_at": "a point near k = (0.43, 0.5)", "layer_band_gap_hse06_eV": 0.4, "layer_band_gap_with_spin_orbit_eV": 0.07, "layer_ionisation_energy_eV": 5.18, "layer_electron_affinity_eV": 5.06, "layer_magnetic_order": "none", "layer_thickness_between_outermost_nuclei_Å": 3.66, "layer_strain_when_freed_percent": {"least": 0.1, "greatest": 0.3}, "layer_spacing_in_the_crystal_Å": 6.47, "shortest_contact_between_layers_Å": 3.83}, "structure": {"free_layer": {"layer_group_in_its_standard_setting": "p2_1/m11", "cell": {"a": 3.845, "b": 6.629, "gamma": 90.0}, "columns": ["element", "x", "y", "height_Å"], "atoms": [["Zr", 0.25, 0.7633, -0.013], ["Zr", 0.75, 0.2367, 0.013], ["Te", 0.25, 0.4202, -1.832], ["Te", 0.75, 0.5798, 1.832], ["S", 0.75, 0.9108, -1.362], ["S", 0.25, 0.0892, 1.362]], "relaxed_in": "r²SCAN+rVV10"}, "bulk_crystal": {"cell": {"a": 14.07, "b": 3.841, "c": 6.612, "beta": 113.2}, "sites": [["Zr", "4i", 0.2499, 0, 0.2638], ["Te", "4i", 0.108, 0, 0.8016], ["S", "4i", 0.3558, 0, 0.6785]], "relaxed_in": "r²SCAN+rVV10", "starting_structure": "a calculated one from the Alexandria database"}}, "ground_state": {"method": "r²SCAN+rVV10", "program": "dft", "energy_above_hull_meV_per_atom": 2, "magnetic_order": "none"}, "notes_on_the_results": {"notes": ["Where the edges lie is less sure than the gap, since other valleys may come close.", "In HSE06, by the DFT code, at the same positions and without spin–orbit coupling, the layer's gap is 0.40 eV, indirect by 0.35 eV. The crystal's gap in HSE06 is 0.25 eV.", "In the DFT code's r²SCAN+rVV10, the layer's gap is 0.07 eV with spin–orbit coupling and 0.12 eV without. The gaps alone don't show whether it has inverted the bands.", "The remaining notes are on the crystal's structure and ground state.", "The ground state's bands, in r²SCAN+rVV10, touch or overlap only slightly, and that functional can close a real gap."]}, "run_times": {"this_property": ["r²SCAN+rVV10 single point, 5 runs (6 atoms): from 13 s (135 k-points, spin-polarised, cell with vacuum) to 32 s (1,485 k-points) on 16 vCPUs, summing to 1.7 min.", "r²SCAN+rVV10 single point, 3 runs (6 atoms): from 10 s (40 k-points, cell with vacuum) to 19 s (135 k-points, cell with vacuum) on 4 vCPUs (AMD EPYC), summing to 39 s.", "r²SCAN+rVV10 relaxation in a fixed cell, 4 runs (6 atoms, 135 k-points, cell with vacuum): from 10 s (4 steps) to 25 s (5 steps) on 16 vCPUs, summing to 62 s.", "r²SCAN+rVV10 single point with band energies, 2 runs (6 atoms, 40 k-points, bands at 79 k-points, cell with vacuum): 8 s each on 16 vCPUs (AMD EPYC).", "r²SCAN+rVV10 single point with band energies, 4 runs (6 atoms, 40 k-points, cell with vacuum): from 12 s (bands at 30 k-points) to 19 s (bands at 28 k-points) on 4 vCPUs (AMD EPYC), summing to 63 s.", "HSE06 single point with band energies, 5 runs (6 atoms): from 15 s (108 k-points, bands at 9 k-points) to 24 s (30 k-points, bands at 5 k-points) on 16 vCPUs (AMD EPYC), summing to 97 s.", "r²SCAN+rVV10+SOC single point with band energies, 2 runs (6 atoms, 30 k-points): 13 s (with a search for the band edges over many further k-points) and 14 s (bands at 15 k-points) on 16 vCPUs (AMD EPYC).", "Together these used 88 vCPU-minutes."]}}